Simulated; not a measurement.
{"formula": "Sr2GaTaO6", "space_group": "I4/m", "property": "point defect", "of": {"defect": "Mg on Ga's site"}, "method": {"name": "HSE06 supercell at one k-point, with the atoms held where r²SCAN left them after a search in PBEsol, and corrected for its size", "program": "VASP 6.6.1, with our DFT code for the band gap and the permittivities, and pydefect 0.10.1 for the correction", "known_error": "Only two deep acceptors' levels were checked, which were 0.06 and 0.13 eV deeper than measured; it binds localised holes less deeply than our study in r²SCAN, by up to 2 eV in the widest gaps."}, "notes": ["Charges from +1 to −1 were calculated, in a supercell of 60 atoms whose images lie 9.6 Å apart. There, at one mean-value k-point, away from Γ, VASP relaxed nine defect structures with PBEsol, and then, with r²SCAN, the best at each charge that the defect held. A relaxation stops, often at its first step in the second functional, once it is predicted to gain under 4 meV more in the first or 8 meV in the second, and that gain is counted. One that runs out of steps may have up to 50 meV left. The size correction (after Kumagai and Oba) uses a static permittivity of 25 to 27 by axis.", "This Mg has no valence electron left to give once the defect's charge is −1, so at +1 the further holes are on the host's atoms. Only the nearest neighbours are listed, so longer bonds may be left out.", "In such a compound of Ta, HSE06's gap may be too wide as well as too narrow, and the levels' depths err with it.", "The remaining notes are on the crystal's structure and ground state.", "In a wide-gap oxide of Ti, V, Nb, Ta, Mo or W, the gap in r²SCAN is typically 0 to 15% below the measured edge of absorption, by our tests.", "With spin–orbit coupling a gap in r²SCAN is usually too narrow, so it needn't be nearer the real one than the gap without."], "caution": "Some of these results are doubtful; see the notes after them.", "values": {"host_band_gap_eV": 5.66, "stable_charges": [1, -1], "further_charges_may_be_stable": true, "transition_levels": [{"charges": "+1/-1", "above_valence_band_eV": 0.4, "below_conduction_band_eV": 5.27}]}, "structure": {"cell": {"a": 5.561, "c": 7.927}, "sites": [["Sr", "4d", 0, 0.5, 0.25], ["Ga", "2a", 0, 0, 0], ["Ta", "2b", 0, 0, 0.5], ["O", "4e", 0, 0, 0.2503], ["O", "8h", 0.2222, 0.2777, 0]], "relaxed_in": "r²SCAN", "starting_structure": "a measured one from the Crystallography Open Database"}, "ground_state": {"method": "r²SCAN", "program": "our DFT code", "energy_above_hull_meV_per_atom": 0, "magnetic_order": "none"}, "notes_on_the_results": {"notes": ["VASP then ran HSE06 on three of the defect's structures and on the perfect cell, with the atoms held. Those are the states that were stable in r²SCAN or might become so, and the hybrid hasn't tested any other charge. The valence-band top is the perfect cell's highest level, moved by r²SCAN's step from its k-point to the true top, and the gap of 5.7 eV is HSE06's by our DFT code. These values leave out spin–orbit coupling, which narrows the ground state's gap by 0.11 eV.", "As the Fermi level rises through the gap, the defect's charge goes from +1 to −1. (+1/−1) lies 0.40 eV above the valence-band top and 5.27 eV below the conduction-band bottom. It takes more than one electron at once, but there the charge 0 lies 0.09 eV higher, so near that a negative U isn't shown.", "Counting from the valence-band top, the study from r²SCAN's energies, in the same gap, has (+1/0) unsettled at 0.09 eV; (0/−1) at 0.56 eV. That study's energy at a charge of 0 isn't plain r²SCAN's, whose self-interaction tends to spread a carrier. The trapped hole's energy is taken from its orbital, as calculated in the same structure without that carrier.", "At a charge of −1, it has 6 O at 2.02 Å, where Ga had 6 O at 1.98 Å. At a charge of +1, it has 6 O at 1.93 to 2.04 Å, where Ga had 6 O at 1.98 Å, and 2 O atoms have moved 0.6 to 0.8 Å off their sites, and two O have formed a bond of 1.55 Å.", "At a charge of +1, HSE06 leaves a force of 1.0 eV/Å, net of any in the perfect cell, on an atom, so that state might gain up to some tenths of an eV by relaxing. With self-interaction taken out, the study in r²SCAN traps a hole 0.56 eV from the valence-band top, at a charge of 0. Methods can differ by half an eV or more on such a carrier, even on one structure."]}, "run_times": {"this_property": ["Our DFT code, HSE06 single point with band energies (10 atoms, 4×4×4 k-mesh, bands at 3 k-points): 24 s on 16 vCPUs (AMD EPYC).", "Our DFT code, r²SCAN single point with band energies (10 atoms, 6×6×6 k-mesh, bands at 4 k-points): 11 s on 4 vCPUs (AMD EPYC).", "Our DFT code, r²SCAN DFPT Γ-point phonons, permittivity and Born charges with their ground state (10 atoms, 4×4×4 k-mesh, further k-points of its own for the field's response): 21 s on 16 vCPUs (Intel Xeon).", "pydefect, finite-size charge corrections, 14 runs: 2 to 3 s each on 4 vCPUs (AMD EPYC), summing to 34 s.", "Its runs, timed or not, include those on the perfect crystal, and the semilocal search for the defect's structures."]}}